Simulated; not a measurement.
{"formula": "HgP2", "space_group": "R3m", "property": "surface energy and band edges", "of": {"face": "(0 0 0 1)", "terminations": ["P, with P at 1.23 Å and Hg at 4.24 Å beneath it as cut", "Hg, with P at 3.01 Å beneath it as cut"]}, "method": {"name": "r²SCAN+rVV10 on a slab, with HSE06 for the band edges that are marked so", "program": "dft", "known_error": "In our tests on ten faces, ionisation energies were on average 0.4 eV off in HSE06 and 0.8 in r²SCAN, and up to 1.1 and 1.7 too low (MgO), and seven faces' affinities 0.3 and 0.4 eV off on average, and up to 0.9 and 1.2; the surface energy is untested."}, "notes": ["Layers, chains or molecules can stay where the learned potential left them, with forces under the limit, so the outer atoms' moves are unsure.", "The cut breaks no bond between nearest neighbours.", "The slab's two sides differ, so its energy and stress are their means, and any pair of numbers is in the order of the terminations.", "The slab is bare and stoichiometric. A learned potential (PET-OMat) chose its cut and starting positions, from which r²SCAN+rVV10 relaxed it, with its middle held. A reconstruction may have been missed.", "The values leave out spin–orbit coupling.", "The remaining notes are on the crystal's structure and ground state.", "Without spin–orbit coupling, a narrow gap in r²SCAN+rVV10 of a compound of Sb, Te, Hg or Tl can be too wide as well as too narrow."], "caution": "The crystal's structure or ground state is in some doubt; see the notes after the results.", "structure": {"cell": {"a": 3.263, "c": 22.164}, "sites": [["Hg", "3a", 0, 0, 0], ["P", "3a", 0, 0, 0.1975], ["P", "3a", 0, 0, 0.4753]], "relaxed_in": "r²SCAN+rVV10", "starting_structure": "a calculated one from the Alexandria database", "slab": {"atoms": 9, "thickness_A": 22.2, "surface_cell": {"a": 3.26, "b": 3.26, "gamma": 120.0}}}, "values": {"mean_surface_energy_J_per_m2": 0.22, "cleavage_energy_meV_per_A2": 27.4, "ionisation_energy_eV": [5.44, 5.0], "electron_affinity_eV": [4.73, 4.29], "ionisation_energy_hse06_eV": [5.36, 4.81], "electron_affinity_hse06_eV": [4.61, 4.07], "mean_tensile_surface_stress_averaged_over_directions_N_per_m": 0.0, "outer_atoms_move_out_from_slab_middle_A": [{"P": 0.02}, {"Hg": -0.15}]}, "ground_state": {"method": "r²SCAN+rVV10", "program": "dft", "energy_above_hull_meV_per_atom": 41, "magnetic_order": "none"}, "notes_on_the_results": {"notes": ["Another cut of this face gives 0.24 J/m², as the mean of its two sides.", "The remaining notes are on the crystal's structure and ground state.", "Another structure of this formula, one built by analogy with a form of CdP₂, in space group Pna2_1, lies 37 meV per atom below the crystal."]}, "run_times": {"this_property": ["The learned potential PET-OMat, first guess at the structure, which DFT may not use (3 atoms): 9 s on 4 vCPUs (AMD EPYC).", "The learned potential PET-OMat, screening and relaxations of candidate slabs (at most 128 atoms, 12 faces): 1.9 min on 16 vCPUs (AMD EPYC).", "r²SCAN+rVV10 single point, 9 runs: from 5 s (6 atoms, 25 k-points, cell with vacuum) to 11 s (9 atoms, 81 k-points, cell with vacuum) on 4 vCPUs (AMD EPYC), summing to 76 s.", "r²SCAN+rVV10 relaxation in a fixed cell, 4 runs (49 k-points, cell with vacuum): from 10 s (9 atoms, 2 steps) to 12 s (9 atoms, 4 steps) on 4 vCPUs (AMD EPYC), summing to 46 s.", "r²SCAN+rVV10 single point with band energies, 4 runs: from 6 s (3 atoms, 256 k-points, bands at 1 k-point) to 14 s (9 atoms, 81 k-points, bands at 19 k-points, cell with vacuum) on 4 vCPUs (AMD EPYC), summing to 41 s.", "HSE06 single point with band energies (3 atoms, 256 k-points, bands at 8 k-points): 17 s on 16 vCPUs (AMD EPYC).", "HSE06 single point, 2 runs (6 atoms, 25 k-points, cell with vacuum): 8 to 10 s each on 16 vCPUs (AMD EPYC).", "Together these used 51 vCPU-minutes.", "These runs were for 2 cuts of its faces together."]}}